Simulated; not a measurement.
{"formula": "Ca2Bi2Se5", "space_group": "P-3m1", "property": "point defect", "of": {"defect": "Bi on Se's site", "site": ["Se", "2d", "1/3", "2/3", 0.4147]}, "method": {"name": "r²SCAN+rVV10 supercell at one k-point, searched from several starting structures in PBEsol, corrected for its size, and set against HSE06's band edges", "program": "VASP 6.6.1, with our DFT code for the band edges and the permittivity, and pydefect 0.10.1 for the correction"}, "notes": ["Charges from +3 to −1 were calculated, in a supercell of 63 atoms whose images lie 11.0 Å apart. There, at one mean-value k-point, away from Γ, VASP relaxed 20 defect structures with PBEsol, and then, with r²SCAN+rVV10, the best at each charge that the defect held. A relaxation stops, often at its first step in the second functional, once it is predicted to gain under 4 meV more in the first or 8 meV in the second, and that gain is counted. One that runs out of steps may have up to 50 meV left. The size correction (after Kumagai and Oba) uses a static permittivity of 12 to 37 by axis. Of three sites it is on the one that is lowest at a charge of −1, by 1.33 and 2.39 eV in PBEsol. Its other charges were started only there, and on another site its levels may differ.", "Only the nearest neighbours are listed, so longer bonds may be left out.", "The remaining notes are on the crystal's structure and ground state.", "The ground state's two gaps alone don't show whether spin–orbit coupling has inverted the bands.", "Without spin–orbit coupling, the gap in r²SCAN+rVV10 of a compound of Pb, Bi or Po can be far wider than the real one, as it is in PbTe and Bi₂Te₃.", "With spin–orbit coupling a gap in r²SCAN+rVV10 is usually too narrow, unless the bands are inverted, so it needn't be nearer the real one than the gap without."], "values": {"host_band_gap_eV": 1.44, "stable_charges": [3, -1], "further_charges_may_be_stable": true, "transition_levels": [{"charges": "+3/-1", "above_valence_band_eV": 0.51, "below_conduction_band_eV": 0.93}], "formation_energy_with_fermi_level_at_valence_band_top_eV": {"+3": -0.65, "+2": 0.26, "+1": 0.47, "0": 1.13, "-1": 1.38}, "formation_energy_with_fermi_level_in_mid_gap_eV": 0.66, "growth_for_these_energies": {"favours_the_defect": "most", "chemical_potentials_from_elements_at_0_K_eV": {"Bi": 0.0, "Se": -0.73}, "in_equilibrium_with": ["the phases into which the crystal would decompose, in its place", "elemental Bi", "solid Bi₂Se₃ from the Materials Project"]}, "opposite_growth": {"chemical_potentials_from_elements_at_0_K_eV": {"Bi": -1.1, "Se": 0.0}, "in_equilibrium_with": ["the phases into which the crystal would decompose, in its place", "elemental Se", "solid Bi₂Se₃ from the Materials Project"], "adds_to_formation_energy_eV": 1.83}, "capture_of_a_carrier": {"charge_before": 0, "captures": "electron", "zero_phonon_line_eV": 1.19, "relaxation_energy_eV": 0.19, "mean_phonon_energy_meV": 18, "huang_rhys_factor": 10.9, "classical_barrier_to_nonradiative_capture_eV": 1.27, "emission_peak_if_radiative_eV": 0.99, "emission_width_at_300_K_eV": 0.24}}, "structure": {"cell": {"a": 4.163, "c": 16.638}, "sites": [["Ca", "2d", "1/3", "2/3", 0.1027], ["Bi", "2c", 0, 0, 0.3227], ["Se", "1a", 0, 0, 0], ["Se", "2d", "1/3", "2/3", 0.4147], ["Se", "2d", "1/3", "2/3", 0.7955]], "relaxed_in": "r²SCAN+rVV10", "starting_structure": "a calculated one, made by putting other elements into a structure from the Materials Project or the Crystallography Open Database and relaxing it with the learned potential PET-OMat"}, "ground_state": {"method": "r²SCAN+rVV10", "program": "our DFT code", "energy_above_hull_meV_per_atom": 15, "magnetic_order": "none"}, "notes_on_the_results": {"notes": ["Aligned by the mean electrostatic potential, HSE06's valence-band top lies 0.20 eV below r²SCAN+rVV10's, and its conduction-band bottom 0.05 eV above r²SCAN+rVV10's, whose gap is 1.19 eV with the supercell's settings. These values leave out spin–orbit coupling, which narrows the ground state's gap by 0.69 eV. Unless it is said below, a deep level stays put while those edges move, so its depth changes by that edge's shift.", "The level (+3/−1) takes more than one electron at once (negative U), and there the charge +2 lies 0.39 eV higher, +1 lies 0.10 eV higher and 0 lies 0.25 eV higher.", "At a charge of −1, it has 3 Bi at 3.04 Å and 3 Se at 3.39 to 3.43 Å, where Se had 3 Bi at 2.85 Å, and lies 0.5 Å off the site. At a charge of +3, it has 3 Se at 2.76 to 3.32 Å and 1 Bi at 3.19 Å, where Se had 3 Bi at 2.85 Å (of which 2 Bi are now 3.79 to 3.93 Å away), and lies 1.1 Å off the site.", "These energies put the crystal 15 meV per atom above its competing phases of other formulas, which is within the functional's error, so it is taken as level with them, which narrows the chemical potentials' range or fixes them.", "At a charge of 0 the defect can capture an electron from the conduction-band bottom, which frees 1.19 eV. The atoms then move, by 2.5 amu^½ Å in mass-weighted distance, and give 0.19 eV to phonons, so the emission peaks at 0.99 eV. Of that relaxation, 0.11 eV is the correction for the cell's size, mostly for the ions' polarisation beyond it. The motion and its forces are only those within the cell. By the forces that set off that motion, the phonons' mean energy is 18 meV, and so the Huang–Rhys factor is 11. That makes the band 0.14 eV wide at half its height in the cold, and 0.24 eV at 300 K. The two states' parabolas cross 1.3 eV up, which is the classical barrier to capture without light. Any error in HSE06's gap passes into these energies. This capture is at the level (0/−1), 0.25 eV above the valence-band top and 1.19 eV below the conduction-band bottom. That isn't among the levels above, since the state at a charge of 0 misses being stable by 0.25 eV where it comes nearest. In that state, with one unpaired electron, it has 3 Bi at 3.06 Å and 3 Se at 3.38 to 3.41 Å, where Se had 3 Bi at 2.85 Å, and lies 0.4 Å off the site. Stiff modes rule the phonons' mean energy, so the Huang–Rhys factor is a lower bound. In our tests in GaN, this method's emission peaks were 0.15 to 0.9 eV too low.", "With the Fermi level less than 0.22 eV above the valence-band top, or less than 0.06 eV below the conduction-band bottom, its energy is below zero, so it would form until it had pushed the Fermi level back."], "on_the_method": {"known_error": "This sort of defect wasn't checked systematically, but donors' levels deeper than 0.1 eV were 0.4 eV from measured ones on average, and anion vacancies' 0.6 eV; formation energies were 0.5 eV off for Schottky and Frenkel pairs, nearly all in halides, and a like calculation of neutral oxygen vacancies was 0.8 eV off."}}, "run_times": {"this_property": ["Our DFT code, r²SCAN single point, 2 runs (9 atoms): 6 s (36 k-points) and 13 s (225 k-points) on 4 vCPUs (AMD EPYC).", "Our DFT code, r²SCAN single point with band energies, 2 runs (9 atoms, 36 k-points): 7 s (bands at 5 k-points) and 18 s (bands at 59 k-points) on 4 vCPUs (AMD EPYC).", "Our DFT code, HSE06 single point (9 atoms, 98 k-points): 47 s on 16 vCPUs (AMD EPYC).", "Our DFT code, r²SCAN single point with band energies (9 atoms, 98 k-points, bands at 4 k-points): 9 s on 4 vCPUs (AMD EPYC).", "Our DFT code, r²SCAN DFPT Γ-point phonons, permittivity and Born charges with their ground state (9 atoms, 144 k-points, further k-points of its own for the field's response): 55 s on 16 vCPUs (AMD EPYC).", "pydefect, finite-size charge corrections, 23 runs: 2 to 3 s each on 4 vCPUs (AMD EPYC), summing to 64 s.", "Its runs, timed or not, include those on the perfect crystal, and any on an element, but not those behind its hull of competing phases."]}}